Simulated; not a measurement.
{"what": "the Hf 4f, O 1s and Si 2p XPS lines at a defect", "defect": "interstitial Hf", "place": "1.1 Å into the amorphous SiO₂ from interface 2, monoclinic HfO₂(001) over amorphous SiO₂", "stack": "monoclinic HfO₂(001) on amorphous SiO₂", "model": "The clean cell has 267 atoms and is 11.5 × 11.6 Å in the plane. It repeats 13 Å of monoclinic HfO₂ and 14 Å of amorphous SiO₂, with no vacuum. The periodic stack has 13 Å of monoclinic HfO₂(001), at its own lattice, and 14 Å of amorphous SiO₂, with two abrupt interfaces and no hydrogen. The glass was melted and quenched between the crystal's faces, with springs to keep the crystal whole, on the learned potential NEP89, and then annealed on the learned potential PET-MAD, while a restraint kept the layers from polarising along the normal. This one was chosen from 8 that r²SCAN relaxed, by their energies, gaps, built-in fields and odd coordinations. r²SCAN aged it by keeping whichever of 377 local disturbances lowered it, and relaxed its atoms and its period. It is one model of many possible local structures.", "method": "XPS binding energies by ΔSCF in VASP 6.6.1, with plane waves to 420 eV and PAW potentials, in the screened hybrid HSE06, the meta-GGA r²SCAN and the GGA PBEsol, each self-consistent. A binding energy is the total energy with one core electron taken from one atom, less the ground state's, with the atoms held. The valence electrons relax about the hole. The hole is spherical and has no spin, and the other core electrons are frozen, so there are no multiplets, spin–orbit splittings, satellites or widths. The structures were relaxed beforehand in our DFT code's HSE06. The runs have the one k-point (¼, ¼, ¼). The electron leaves the cell, and the hole's periodic images are removed by this study's own solution of Komsa and Pasquarello's model, with the layers' calculated optical permittivities. That leaves a lone hole at its nearest interface, with the thick layer on each side going on for ever, and with any layer of under 8.5 Å between them as it is. No layer has free carriers. The defect has the lowest form that a search found near its site, from starts that were built by rule or proposed by learned potentials. It's named as it was built, and its bonds show what it became. Only a few of the added and near atoms have a hole. Most near ones were picked for a bond to an added atom or for the largest change of their potential in our DFT code, so they aren't typical. Each charge has the spin that a search for lower electronic states found in our DFT code, and keeps it with the hole. Of the charges that stayed at the defect, those given are up to three that HSE06 has lowest as the Fermi level crosses the gap of monoclinic HfO₂, with the one at its top, and the neutral one of a bare O vacancy. None under −4 was tried, and those over +4 only for some impurities and added protons. The defect's own images are removed by that model too, with static permittivities, and its cell is lined up with the clean stack at the far atoms. The PAW files are Hf_sv_GW, O and Si_GW. VASP's warning from BRMIX comes once, as a charged cell's run starts from neutral atoms' densities, and is harmless there. Where mixing didn't settle, a run went on by direct minimisation, and any error from FEXCP is that first try's.", "known_errors": "Against measurements, this study's HSE06 values (r²SCAN's at metals) were off on average by 0.32 eV (28.4%) in 55 shifts of atoms at interfaces or defects (with the right sign in 50 of the 51 of 0.3 eV or more), 0.33 eV (12.1%) in 16 shifts between layers (with the right sign in 16 of the 16 of 0.3 eV or more) and 0.42 eV (42% of a typical shift of 1 eV) in 38 lines counted from another element's or from a metal's Fermi level. Our marks are 25% with nine right signs in ten for each of the first two groups, and 0.5 eV for the third. By those, the first misses. Without GeO₂'s values, whose miss led us to change Ge's PAW file, the first group was 0.29 eV (26.6%) off, and the first misses. 49 more measured values have no calculated one. A measured peak's assignment to a bonding is itself often inferred, and some were measured on another shell, as Ga's and Ge's 3d. Of the shifts in the first two groups, O's 12 were 0.50 eV (32.1%) off; Si's 36 were 0.20 eV (10.8%) off. As a test of the frozen core, HSE06's shifts between gas molecules were set against all-electron ΔSCF in PySCF: Hf 4f was, on average over 3 shifts, 0.29 eV (21%) too large; O 1s was, on average over 15 shifts, 0.02 eV (1%) off; Si 2p was, on average over 5 shifts, 0.26 eV (12%) too large. In r²SCAN, a cell of twice the area moved six shifts in three clean stacks by up to 0.04 eV (4% of a shift of 1 eV), and a 4 × 4 mesh of k-points by up to 0.01. A shift between two layers includes this model's interface dipole. Its error can only be judged from the band offsets, which have the functional's own error too. In our DFT code's HSE06 its barrier for holes from monoclinic HfO₂ into amorphous SiO₂, as a mean over its interfaces, is 0.44 eV (43%) under the median of 2 laboratories' measurements. Over this study's defects the size checks average 0.02, 0.03 and 0.07 eV at charges 0, ±1 and ±2 (about 9, 3 and 6% of the initial-state changes), though far-reaching forms have none. At ±3 and ±4, where few have one, the correction for the defect's images averages 0.4 eV (25%). No higher charge has one, so those are the least sure. ", "notes": ["With the defect in charge +4, the added atom has pushed one of the stack's own over 2 Å away; O216 lies 1.7 Å from its own site in the clean stack; Si187 lies 2.9 Å from its own site in the clean stack; 14 bonds beyond the defect's own atoms have formed or broken, so the changes include a rearrangement of the stack.", "With the defect in charge +2, the added atom has pushed one of the stack's own over 2 Å away; O216 lies 1.4 Å from its own site in the clean stack; Si187 lies 3.6 Å from its own site in the clean stack; 6 bonds beyond the defect's own atoms have formed or broken, so the changes include a rearrangement of the stack.", "With the defect in charge 0, the added atom has pushed one of the stack's own over 2 Å away; O216 lies 1.5 Å from its own site in the clean stack; Si187 lies 3.5 Å from its own site in the clean stack; 7 bonds beyond the defect's own atoms have formed or broken, so the changes include a rearrangement of the stack.", "With the defect in charge −2, the added atom has pushed one of the stack's own over 2 Å away; Si187 lies 3.8 Å from its own site in the clean stack; 7 bonds beyond the defect's own atoms have formed or broken, so the changes include a rearrangement of the stack.", "A hole and its periodic images can pull an empty level under the filled ones, and the lowest state then has electrons in that level, which sudden photoemission need not put there. Where that happened or was likely, or the run didn't settle, the value is instead that of the state which direct minimisation reaches from the ground state's orbitals, with no empty bands, of which VASP warns. That is so in PBEsol for Hf268 in charge +4, and in r²SCAN and PBEsol for Si187 in charge +2 and Si187 in charge 0."], "conventions": "A shift is positive where the binding energy is higher, and counts from a layer's mean line in the clean stack: Hf 4f and O 1s from that of the monoclinic HfO₂ and Si 2p from that of the amorphous SiO₂. A mean line is that of the layer's regular inner atoms, with their mean initial state and the mean screening of up to three of them. A shift's initial-state part is that of the core's Kohn–Sham level in the ground state, and its final-state part is the rest, which comes from how the hole is screened. Each binding energy is calculated as a difference from the same line in a gas, and put on an absolute scale by the measured O 1s at 539.9 eV in H₂O (as given in Huang, J. Chem. Theory Comput., 20, 7990, 2024) and Si 2p at 107.3 eV in SiH₄ (as given in Ozaki, arXiv:1607.05544, 2016). A shift uses no measured value. The valence edge of monoclinic HfO₂ is its bulk's, at the layer's middle in the clean stack, in each functional's own bands, and a crystal's includes spin–orbit coupling. Its distance from this cell's last filled level is our DFT code's, with r²SCAN's for PBEsol. A measurement from the Fermi level is higher by that level's height over the edge. An IAO charge is an atom's charge in our DFT code's intrinsic atomic orbitals, in HSE06, without the hole. Atoms keep their numbers in the clean stack. A depth counts from the plane that divides two layers, which an interface's own atoms can lie on either side of. Interface 1 is monoclinic HfO₂(001) under amorphous SiO₂. Interface 2 is monoclinic HfO₂(001) over amorphous SiO₂. Added atoms follow the last. A change is an atom's binding energy with the defect, less its own in the clean stack. Places in Å count from the defect's centre, with z across the layers. A size check is what a cell of twice the area, relaxed again, would add to a line's initial-state part, going by the potential at that atom in our DFT code's HSE06. The values don't include it.", "mean_lines_of_the_clean_stack": [{"line": "Hf 4f", "layer": "monoclinic HfO₂", "inner_atoms": 30, "of_which_a_hole_counts_in_the_mean": 3, "shift_eV": "the zero", "Hf 4f binding energy from the valence edge of monoclinic HfO₂, less that of gaseous HfF₄ from the vacuum, eV": {"HSE06": -11.63, "r²SCAN": -10.85, "PBEsol": -10.58}, "standard_deviation_of_their_initial_state_shifts_in_PBEsol_eV": 0.09, "slope_of_the_layer's_initial_state_shifts_along_z_in_PBEsol_eV_per_nm": 0.04, "part of the line that is screening by the other layers, in the continuum model, eV": 0.05}, {"line": "O 1s", "layer": "monoclinic HfO₂", "inner_atoms": 50, "of_which_a_hole_counts_in_the_mean": 3, "shift_eV": "the zero", "O 1s binding energy from the valence edge of monoclinic HfO₂, eV": {"HSE06": 527.41, "r²SCAN": 528.12, "PBEsol": 528.53}, "standard_deviation_of_their_initial_state_shifts_in_PBEsol_eV": 0.21, "slope_of_the_layer's_initial_state_shifts_along_z_in_PBEsol_eV_per_nm": 0.04, "part of the line that is screening by the other layers, in the continuum model, eV": 0.05}, {"line": "Si 2p", "layer": "amorphous SiO₂", "inner_atoms": 20, "of_which_a_hole_counts_in_the_mean": 3, "shift_eV": "the zero", "Si 2p binding energy from the valence edge of monoclinic HfO₂, eV": {"HSE06": 100.25, "r²SCAN": 100.96, "PBEsol": 101.05}, "standard_deviation_of_their_initial_state_shifts_in_PBEsol_eV": 0.18, "slope_of_the_layer's_initial_state_shifts_along_z_in_PBEsol_eV_per_nm": 0.07, "part of the line that is screening by the other layers, in the continuum model, eV": -0.1}, {"line": "O 1s", "layer": "amorphous SiO₂", "inner_atoms": 38, "of_which_a_hole_counts_in_the_mean": 3, "shift_eV": {"HSE06": 1.82, "r²SCAN": 1.88, "PBEsol": 1.8}, "O 1s binding energy from the valence edge of monoclinic HfO₂, eV": {"HSE06": 529.23, "r²SCAN": 530.0, "PBEsol": 530.33}, "standard_deviation_of_their_initial_state_shifts_in_PBEsol_eV": 0.17, "slope_of_the_layer's_initial_state_shifts_along_z_in_PBEsol_eV_per_nm": 0.07, "part of the line that is screening by the other layers, in the continuum model, eV": -0.1}], "the_same_atoms_in_the_clean_stack": [{"atom": "O216", "place": "2.0 Å into the amorphous SiO₂ from interface 2", "bonds_angstrom": {"Si187": 1.623, "Si164": 1.65}, "bond_angles_degrees": [109], "iao_charge": -0.91, "O 1s shift, eV": {"HSE06": 1.6, "r²SCAN": 1.63, "PBEsol": 1.51}, "parts_of_PBEsol's_shift_eV": {"initial_state": 0.21, "final_state": 1.3}}, {"atom": "Si187", "place": "0.6 Å into the amorphous SiO₂ from interface 2", "bonds_angstrom": {"O243": 1.616, "O216": 1.623, "O239": 1.664, "O212": 1.667}, "iao_charge": 1.75, "Si 2p shift, eV": {"HSE06": -0.12, "r²SCAN": -0.16, "PBEsol": -0.2}, "parts_of_PBEsol's_shift_eV": {"initial_state": 0.31, "final_state": -0.51}}], "with_the_defect": [{"charge": "+4", "net_spin_moment_mu_B": 0, "Fermi levels at which our DFT code's HSE06 has it lowest of the charges that stayed at the defect, in eV over the valence edge of monoclinic HfO₂ where that layer comes nearest, in a gap of 5.68 eV": [0.0, 3.19], "place": "1.4 Å into the amorphous SiO₂ from interface 2", "new_bonds_angstrom": {"Hf2–O230": 2.71, "Hf3–O91": 2.6, "Hf3–O258": 2.32, "Hf7–O139": 2.77, "O134–Hf268": 1.91, "O143–Si164": 1.66, "Si164–O204": 1.67, "Si187–O207": 1.61, "Si187–O209": 1.67, "O212–Hf268": 2.05, "O216–Hf268": 1.99, "O234–Hf268": 2.16, "O239–Hf268": 2.05}, "broken_bonds_angstrom": {"Hf1–O258": 3.49, "Hf3–O207": 3.54, "O134–Si164": 3.67, "Si164–O216": 4.19, "Si187–O212": 4.4, "Si187–O239": 4.3}, "atoms_with_a_hole": [{"atom": "Hf268", "which": "added", "place": "1.4 Å into the amorphous SiO₂ from interface 2", "bonds_angstrom": {"O134": 1.912, "O216": 1.991, "O212": 2.049, "O239": 2.052, "O234": 2.159}, "iao_charge": 1.69, "Hf 4f shift, eV": {"HSE06": 1.9, "r²SCAN": 1.83, "PBEsol": 1.79}, "parts_of_PBEsol's_shift_eV": {"initial_state": 1.44, "final_state": 0.35}}, {"atom": "O216", "which": "bonded to the added Hf", "place": "1.9 Å into the amorphous SiO₂ from interface 2", "bonds_angstrom": {"Si187": 1.588, "Hf268": 1.991}, "bond_angles_degrees": [130], "iao_charge": -0.85, "O 1s shift, eV": {"HSE06": 1.97, "r²SCAN": 1.96, "PBEsol": 1.81}, "parts_of_PBEsol's_shift_eV": {"initial_state": 1.1, "final_state": 0.71}, "change_eV": {"HSE06": 0.37, "r²SCAN": 0.33, "PBEsol": 0.29}, "parts_of_PBEsol's_change_eV": {"initial_state": 0.9, "final_state": -0.61}}, {"atom": "Si187", "which": "3.2 Å from the defect's centre", "place": "1.2 Å into the amorphous SiO₂ from interface 2", "bonds_angstrom": {"O216": 1.588, "O207": 1.607, "O243": 1.66, "O209": 1.673}, "iao_charge": 1.78, "Si 2p shift, eV": {"HSE06": 1.08, "r²SCAN": 1.01, "PBEsol": 0.89}, "parts_of_PBEsol's_shift_eV": {"initial_state": 1.44, "final_state": -0.55}, "change_eV": {"HSE06": 1.2, "r²SCAN": 1.17, "PBEsol": 1.09}, "parts_of_PBEsol's_change_eV": {"initial_state": 1.13, "final_state": -0.04}}], "near_atoms_angstrom": {"Hf268": [0.0, 0.0, 0.0], "O134": [0.29, 1.6, -1.01], "O216": [0.17, -1.9, -0.57], "O212": [-0.2, 0.77, 1.89], "O239": [-2.04, 0.0, 0.18], "O234": [1.96, -0.13, 0.91], "Si187": [0.93, -3.11, 0.14], "O243": [1.15, -2.55, 1.68], "Si188": [-0.08, 3.2, -0.9], "Hf5": [-2.2, 0.59, 2.44], "Hf8": [1.51, 1.44, 2.8], "Si164": [3.42, 0.49, 0.54], "Si159": [-3.63, 0.3, -0.14], "O128": [-1.69, -1.29, 3.04], "O203": [0.5, 3.75, 0.5], "O251": [-2.5, 2.62, 1.37], "O195": [-1.75, -2.55, -2.33]}, "PBEsol's initial-state changes of the near atoms' lines, with no hole, eV": {"O134 1s": 1.28, "O216 1s": 0.9, "O212 1s": 1.19, "O239 1s": 0.72, "O234 1s": 1.76, "Si187 2p": 1.13, "O243 1s": 1.52, "Si188 2p": 1.13, "Hf5 4f": 1.06, "Hf8 4f": 1.4, "Si164 2p": 1.51, "Si159 2p": 1.01, "O128 1s": 1.14, "O203 1s": 1.32, "O251 1s": 0.96, "O195 1s": 0.67}}, {"charge": "+2", "net_spin_moment_mu_B": 0, "Fermi levels at which our DFT code's HSE06 has it lowest of the charges that stayed at the defect, in eV over the valence edge of monoclinic HfO₂ where that layer comes nearest, in a gap of 5.68 eV": [3.2, 4.12], "place": "1.0 Å into the amorphous SiO₂ from interface 2", "new_bonds_angstrom": {"O134–Hf268": 2.55, "O143–Si164": 1.63, "Si187–O207": 1.77, "O212–Hf268": 2.1, "O216–Hf268": 1.97, "O234–Hf268": 2.16, "O239–Hf268": 2.03, "O243–Hf268": 1.96}, "broken_bonds_angstrom": {"Si164–O216": 3.42, "Si187–O212": 5.29, "Si187–O239": 4.67, "Si187–O243": 3.18}, "atoms_with_a_hole": [{"atom": "Hf268", "which": "added", "place": "1.0 Å into the amorphous SiO₂ from interface 2", "bonds_angstrom": {"O243": 1.96, "O216": 1.967, "O239": 2.034, "O212": 2.102, "O234": 2.162, "O134": 2.552}, "iao_charge": 1.61, "Hf 4f shift, eV": {"HSE06": 1.26, "r²SCAN": 1.21, "PBEsol": 1.14}, "parts_of_PBEsol's_shift_eV": {"initial_state": 0.96, "final_state": 0.18}, "size_check_eV": -0.07}, {"atom": "O216", "which": "bonded to the added Hf", "place": "2.4 Å into the amorphous SiO₂ from interface 2", "bonds_angstrom": {"Si187": 1.627, "Hf268": 1.967}, "bond_angles_degrees": [137], "iao_charge": -0.81, "O 1s shift, eV": {"HSE06": 1.04, "r²SCAN": 1.1, "PBEsol": 1.0}, "parts_of_PBEsol's_shift_eV": {"initial_state": 0.55, "final_state": 0.45}, "change_eV": {"HSE06": -0.56, "r²SCAN": -0.53, "PBEsol": -0.52}, "parts_of_PBEsol's_change_eV": {"initial_state": 0.34, "final_state": -0.86}, "size_check_eV": -0.07}, {"atom": "Si187", "which": "3.3 Å from the defect's centre", "place": "2.5 Å into the amorphous SiO₂ from interface 2", "bonds_angstrom": {"O216": 1.627, "O207": 1.766}, "bond_angles_degrees": [102], "iao_charge": 0.95, "Si 2p shift, eV": {"HSE06": -0.54, "r²SCAN": -0.69, "PBEsol": -0.55}, "parts_of_PBEsol's_shift_eV": {"initial_state": -0.07, "final_state": -0.48}, "change_eV": {"HSE06": -0.42, "r²SCAN": -0.53, "PBEsol": -0.35}, "parts_of_PBEsol's_change_eV": {"initial_state": -0.38, "final_state": 0.03}, "size_check_eV": -0.05}], "near_atoms_angstrom": {"Hf268": [0.0, 0.0, 0.0], "O243": [0.38, -1.49, 1.22], "O216": [0.94, -1.03, -1.39], "O239": [-2.03, 0.12, -0.12], "O212": [-0.32, 1.22, 1.68], "O234": [1.99, 0.56, 0.65], "O134": [0.91, 2.24, -0.83], "Si164": [2.43, 1.84, -0.28], "Hf5": [-2.33, 0.99, 2.16], "Si187": [1.54, -2.53, -1.56], "Hf3": [2.39, -1.34, 1.94], "O128": [-1.91, -0.92, 2.72], "Hf8": [1.38, 1.96, 2.56], "Si159": [-3.6, 0.46, -0.46], "O262": [-1.45, 3.19, -1.29], "O207": [2.64, -2.64, -0.19], "O195": [-1.53, -2.21, -2.65]}, "PBEsol's initial-state changes of the near atoms' lines, with no hole, eV": {"O243 1s": 0.67, "O216 1s": 0.34, "O239 1s": 0.19, "O212 1s": 0.29, "O234 1s": 1.33, "O134 1s": 1.89, "Si164 2p": 1.27, "Hf5 4f": 0.36, "Si187 2p": -0.38, "Hf3 4f": 0.74, "O128 1s": 0.45, "Hf8 4f": 0.74, "Si159 2p": 0.19, "O262 1s": 0.97, "O207 1s": 1.96, "O195 1s": 0.58}}, {"charge": "0", "net_spin_moment_mu_B": 0, "Fermi levels at which our DFT code's HSE06 has it lowest of the charges that stayed at the defect, in eV over the valence edge of monoclinic HfO₂ where that layer comes nearest, in a gap of 5.68 eV": [4.13, 5.62], "place": "1.1 Å into the amorphous SiO₂ from interface 2", "new_bonds_angstrom": {"O134–Hf268": 1.99, "O143–Si164": 1.77, "Si187–O207": 1.76, "O212–Hf268": 2.13, "O216–Hf268": 1.98, "O234–Hf268": 2.18, "O239–Hf268": 2.11, "O243–Hf268": 2.22}, "broken_bonds_angstrom": {"O134–Si164": 3.5, "Si164–O216": 3.96, "Si187–O212": 5.19, "Si187–O239": 4.51, "Si187–O243": 2.99}, "atoms_with_a_hole": [{"atom": "Hf268", "which": "added", "place": "1.1 Å into the amorphous SiO₂ from interface 2", "bonds_angstrom": {"O216": 1.978, "O134": 1.988, "O239": 2.108, "O212": 2.126, "O234": 2.181, "O243": 2.216}, "iao_charge": 1.61, "Hf 4f shift, eV": {"HSE06": 0.12, "r²SCAN": 0.12, "PBEsol": 0.11}, "parts_of_PBEsol's_shift_eV": {"initial_state": -0.11, "final_state": 0.22}, "size_check_eV": -0.01}, {"atom": "O216", "which": "bonded to the added Hf", "place": "2.4 Å into the amorphous SiO₂ from interface 2", "bonds_angstrom": {"Si187": 1.616, "Hf268": 1.978}, "bond_angles_degrees": [139], "iao_charge": -0.81, "O 1s shift, eV": {"HSE06": 0.03, "r²SCAN": 0.12, "PBEsol": 0.07}, "parts_of_PBEsol's_shift_eV": {"initial_state": -0.45, "final_state": 0.52}, "change_eV": {"HSE06": -1.58, "r²SCAN": -1.51, "PBEsol": -1.44}, "parts_of_PBEsol's_change_eV": {"initial_state": -0.66, "final_state": -0.78}, "size_check_eV": 0.0}, {"atom": "Si187", "which": "3.4 Å from the defect's centre", "place": "2.4 Å into the amorphous SiO₂ from interface 2", "bonds_angstrom": {"O216": 1.616, "O207": 1.759}, "bond_angles_degrees": [102], "iao_charge": 0.92, "Si 2p shift, eV": {"HSE06": -1.42, "r²SCAN": -1.55, "PBEsol": -1.36}, "parts_of_PBEsol's_shift_eV": {"initial_state": -0.92, "final_state": -0.44}, "change_eV": {"HSE06": -1.3, "r²SCAN": -1.39, "PBEsol": -1.15}, "parts_of_PBEsol's_change_eV": {"initial_state": -1.22, "final_state": 0.07}, "size_check_eV": -0.02}], "near_atoms_angstrom": {"Hf268": [0.0, 0.0, 0.0], "O216": [0.76, -1.35, -1.23], "O134": [0.06, 1.75, -0.95], "O239": [-2.1, -0.13, 0.1], "O212": [-0.42, 0.97, 1.84], "O234": [1.97, 0.3, 0.88], "O243": [0.26, -1.72, 1.37], "Si187": [1.21, -2.9, -1.21], "Hf5": [-2.43, 0.71, 2.26], "Hf8": [1.28, 1.72, 2.64], "Hf3": [2.17, -1.58, 2.14], "Si188": [-0.31, 3.32, -1.04], "O226": [2.94, 1.41, -1.32], "Si164": [3.31, 1.29, 0.28], "Si159": [-3.66, 0.18, -0.32], "O128": [-2.05, -1.19, 2.88], "O207": [2.47, -2.89, 0.02]}, "PBEsol's initial-state changes of the near atoms' lines, with no hole, eV": {"O216 1s": -0.66, "O134 1s": -0.46, "O239 1s": -0.75, "O212 1s": -0.41, "O234 1s": 0.35, "O243 1s": -0.59, "Si187 2p": -1.22, "Hf5 4f": -0.16, "Hf8 4f": -0.06, "Hf3 4f": -0.08, "Si188 2p": -0.2, "O226 1s": -0.3, "Si164 2p": -0.71, "Si159 2p": -0.48, "O128 1s": -0.07, "O207 1s": 1.28}}, {"charge": "−2", "net_spin_moment_mu_B": 0, "Fermi levels at which our DFT code's HSE06 has it lowest of the charges that stayed at the defect, in eV over the valence edge of monoclinic HfO₂ where that layer comes nearest, in a gap of 5.68 eV": [5.64, 5.68], "place": "1.1 Å into the amorphous SiO₂ from interface 2", "new_bonds_angstrom": {"O134–Hf268": 2.01, "Si187–O207": 2.0, "O212–Hf268": 2.14, "O216–Hf268": 1.92, "O234–Hf268": 2.16, "O239–Hf268": 2.13, "O243–Hf268": 2.23}, "broken_bonds_angstrom": {"Hf4–O101": 3.01, "O134–Si164": 3.8, "Si164–O216": 3.12, "Si187–O212": 5.14, "Si187–O239": 5.14, "Si187–O243": 3.68}, "atoms_with_a_hole": [{"atom": "Hf268", "which": "added", "place": "1.1 Å into the amorphous SiO₂ from interface 2", "bonds_angstrom": {"O216": 1.92, "O134": 2.008, "O239": 2.132, "O212": 2.139, "O234": 2.156, "O243": 2.227}, "iao_charge": 1.56, "Hf 4f shift, eV": {"HSE06": -1.46, "r²SCAN": -1.46, "PBEsol": -1.37}, "parts_of_PBEsol's_shift_eV": {"initial_state": -1.33, "final_state": -0.04}, "size_check_eV": 0.04}, {"atom": "O216", "which": "bonded to the added Hf", "place": "2.4 Å into the amorphous SiO₂ from interface 2", "bonds_angstrom": {"Si187": 1.672, "Hf268": 1.92}, "bond_angles_degrees": [137], "iao_charge": -0.79, "O 1s shift, eV": {"HSE06": -1.65, "r²SCAN": -1.5, "PBEsol": -1.41}, "parts_of_PBEsol's_shift_eV": {"initial_state": -1.75, "final_state": 0.34}, "change_eV": {"HSE06": -3.25, "r²SCAN": -3.13, "PBEsol": -2.92}, "parts_of_PBEsol's_change_eV": {"initial_state": -1.96, "final_state": -0.96}, "size_check_eV": 0.07}, {"atom": "Si187", "which": "3.3 Å from the defect's centre", "place": "2.6 Å into the amorphous SiO₂ from interface 2", "bonds_angstrom": {"O216": 1.672, "O207": 1.995, "Si164": 2.579}, "bond_angles_degrees": [92, 94, 97], "iao_charge": 0.44, "Si 2p shift, eV": {"HSE06": -4.84, "r²SCAN": -4.87, "PBEsol": -4.4}, "parts_of_PBEsol's_shift_eV": {"initial_state": -2.95, "final_state": -1.45}, "change_eV": {"HSE06": -4.72, "r²SCAN": -4.7, "PBEsol": -4.2}, "parts_of_PBEsol's_change_eV": {"initial_state": -3.26, "final_state": -0.94}, "size_check_eV": 0.04}], "near_atoms_angstrom": {"Hf268": [0.0, 0.0, 0.0], "O216": [0.99, -1.05, -1.26], "O134": [-0.02, 1.75, -0.98], "O239": [-2.12, -0.18, 0.11], "O212": [-0.44, 0.98, 1.85], "O234": [1.93, 0.31, 0.92], "O243": [0.21, -1.76, 1.35], "Si187": [2.58, -1.55, -1.46], "Hf5": [-2.4, 0.68, 2.24], "Hf8": [1.36, 1.69, 2.58], "Hf3": [2.2, -1.65, 1.99], "Si164": [3.47, 0.49, -0.16], "Si188": [-0.34, 3.32, -1.1], "O226": [2.99, 1.51, -1.45], "Si159": [-3.66, 0.17, -0.32], "O128": [-2.06, -1.23, 2.87], "O207": [2.63, -2.77, 0.12]}, "PBEsol's initial-state changes of the near atoms' lines, with no hole, eV": {"O216 1s": -1.96, "O134 1s": -1.4, "O239 1s": -1.49, "O212 1s": -1.23, "O234 1s": -0.58, "O243 1s": -1.36, "Si187 2p": -3.26, "Hf5 4f": -0.74, "Hf8 4f": -1.06, "Hf3 4f": -0.72, "Si164 2p": -2.31, "Si188 2p": -0.87, "O226 1s": -1.48, "Si159 2p": -1.09, "O128 1s": -0.55, "O207 1s": 0.14}}], "agreement_of_the_functionals_on_the_changes": {"margin": 0.1, "all methods": {"on_each_atom's_sign": {"agree": 8, "disagree": 0}, "on_each_pair's_order": {"agree": 27, "disagree": 0, "too_close_to_tell": 1}}, "r²SCAN against HSE06": {"on_each_atom's_sign": {"agree": 8, "disagree": 0}, "on_each_pair's_order": {"agree": 27, "disagree": 0, "too_close_to_tell": 1}, "mean_difference": -0.00375, "mean_absolute_difference_as_percent_of_the_mean_size": 3.8, "mean_absolute_difference_in_changes_between_atoms_as_percent_of_their_mean_size": 4.2}, "PBEsol against HSE06": {"on_each_atom's_sign": {"agree": 8, "disagree": 0}, "on_each_pair's_order": {"agree": 28, "disagree": 0}, "mean_difference": 0.133, "mean_absolute_difference_as_percent_of_the_mean_size": 10.7, "mean_absolute_difference_in_changes_between_atoms_as_percent_of_their_mean_size": 10.8}}, "median minutes for one hole on 32 CPUs, with each functional starting from the last one's orbitals": {"PBEsol": 7.5, "r²SCAN": 8.6, "HSE06": 41.9}, "run_times": ["single points of the ground state in VASP, in PBEsol, then r²SCAN, then HSE06, 5 runs (267 to 268 atoms): 3,634 to 5,537 s each on 32 vCPUs (AMD EPYC, Intel Xeon).", "single points with a core hole in VASP, in PBEsol, then r²SCAN, then HSE06, 26 runs (267 to 268 atoms): 2,278 to 15,643 s each on 32 vCPUs (AMD EPYC, Intel Xeon).", "single points with a core hole and no empty bands in VASP, from PBEsol's ground state, in PBEsol (268 atoms): 771 s on 32 vCPUs (AMD EPYC).", "single points with a core hole and no empty bands in VASP, from PBEsol's ground state, in PBEsol, then r²SCAN, 2 runs (268 atoms): 818 to 1,075 s each on 32 vCPUs (AMD EPYC, Intel Xeon)."]}